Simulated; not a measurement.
{"formula": "Na3Ce2VSe6", "space_group": "C2/m", "property": "magnetic ground state among collinear orders", "method": {"name": "r²SCAN+rVV10", "program": "dft", "known_error": "On compounds of Ce, Yb and the actinides in our tests, it told rightly whether a magnet has a net moment or is an antiferromagnet in 29 of 41, and gave moments to 30 of 43 that have no magnetic order. Its competing phases and elements may have used any of our builds. Put on one zero, their energies agreed within 0.13 meV per atom in nine of ten, but about one magnetic run in fifty ended in another state."}, "notes": ["The moments are spins alone, and a site's is that within a sphere whose radius is about 0.4 of its atom's shortest bond.", "A label such as Se1 counts that element's sites, in the structure's order.", "The polarisation is averaged over about 0.1 eV.", "r²SCAN leaves the 4f electron of trivalent Ce at the Fermi level, which can make an insulator a metal. A partly filled 4f shell has several states in r²SCAN, and a calculation can end in one that is up to 0.1 eV per atom above the lowest.", "Without a U, r²SCAN+rVV10 can turn an insulating sulfide or selenide with moments into a metal, as r²SCAN did GaV₄S₈ in our tests, though most such metals had no gap in HSE06 either.", "r²SCAN+rVV10 can give a metal moments that are too large, or that the real one lacks, and can choose the wrong order.", "The moment on Ce is the spin alone, without the orbital moment, which opposes the spin and is usually larger."], "caution": "Some of these results are doubtful; see the notes after them.", "structure": {"cell": {"a": 7.053, "b": 12.255, "c": 7.29, "beta": 108.98}, "sites": [["Na", "2a", 0, 0, 0], ["Na", "4g", 0, 0.3307, 0], ["Ce", "4h", 0, 0.1668, 0.5], ["V", "2d", 0, 0.5, 0.5], ["Se", "4i", 0.2634, 0, 0.7288], ["Se", "8j", 0.2334, 0.3437, 0.7311]], "relaxed_in": "r²SCAN+rVV10", "starting_structure": "a calculated one from the Alexandria database"}, "values": {"magnetic_order": "ferromagnetic", "kind_of_order_is_decided_in_this_method": false, "net_moment_μB_per_formula_unit": 4.0, "magnetisation_T": 0.16, "site_moments_μB": {"Ce": 0.7, "V": 2.4, "Se1": -0.04, "Se2": -0.04}, "spin_polarisation_at_fermi_level_percent": 100, "whole_band_gap_of_the_insulating_spin_eV": 2.17, "list_of_orders": [{"order": "spins opposed in none of the V–V pairs at 7.05 Å, all at 7.07 Å, all at 7.29 Å and 2/3 of the Ce–Ce pairs at 4.08 Å", "energy_meV_per_magnetic_atom": -12.8}, {"order": "spins opposed in none of the V–V pairs at 7.05 Å, all at 7.07 Å, none at 7.29 Å and 2/3 of the Ce–Ce pairs at 4.08 Å", "energy_meV_per_magnetic_atom": -12.4}, {"order": "spins opposed in all of the V–V pairs at 7.05 Å, half at 7.07 Å, all at 7.29 Å and 2/3 of the Ce–Ce pairs at 4.08 Å", "energy_meV_per_magnetic_atom": -12.2}, {"order": "Ce opposed to V", "energy_meV_per_magnetic_atom": -1.1}, {"order": "parallel spins", "energy_meV_per_magnetic_atom": 0}]}, "ground_state": {"method": "r²SCAN+rVV10", "program": "dft", "energy_above_hull_meV_per_atom": 34}, "notes_on_the_results": {"notes": ["By their coarse meshes of k-points, the list's energies can be several meV off.", "The magnetic order is undecided, since the lowest states are too close to rank with confidence. One of them has a net moment of 1.4 μB per formula unit, and the values are for another.", "This is the lowest state found from 14 collinear starts. The list's distances and energies, per Ce or V atom, are from rougher runs with fewer k-points, on the structure relaxed from parallel spins. With the two compared states relaxed and with the full k-points, the best other state lies 8.9 meV per Ce or V atom higher. The list leaves out further states, from −9.5 up.", "The list has an opposed order 12.8 meV per Ce or V atom below parallel spins, and no final run has, so they probably reached different fillings of the orbitals. So the order is in doubt, and the final runs' difference needn't be a coupling of the spins.", "The ground state's Fermi level lies less than 0.1 eV below a gap of about 0.6 eV, with 1 hole between them for every 12 atoms. It is a half-metal, with its gap in the minority spin."]}}